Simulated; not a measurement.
{"formula": "CaO", "space_group": "Fm-3m", "property": "point defect", "of": {"defect": "Y on Ca's site"}, "method": {"name": "r²SCAN supercell at one k-point, searched from several starting structures in PBEsol, corrected for its size, and set against HSE06's band edges", "program": "VASP 6.6.1, with our DFT code for the band edges and the permittivity, and pydefect 0.10.1 for the correction", "known_error": "Twenty donors' levels were 0.15 eV from measured ones on average, but the seven deeper than 0.1 eV were 0.4 off and the worst 1.4; formation energies were 0.5 eV off for Schottky and Frenkel pairs, nearly all in halides, and a like calculation of neutral oxygen vacancies was 0.8 eV off."}, "notes": ["Charges from +1 to −1 were calculated, in a supercell of 54 atoms whose images lie 10.2 Å apart. There, at one mean-value k-point, away from Γ, VASP relaxed seven defect structures with PBEsol, and then, with r²SCAN, the best at each charge that the defect held. A relaxation stops, often at its first step in the second functional, once it is predicted to gain under 4 meV more in the first or 8 meV in the second, and that gain is counted. One that runs out of steps may have up to 50 meV left. The size correction (after Kumagai and Oba) uses a static permittivity of 14.0.", "A DX centre isn't ruled out, since the search has missed that deep state of charge −1 in other such donors. Only the nearest neighbours are listed, so longer bonds may be left out. HSE06 often makes so wide a gap too narrow, by a few tenths of an eV or, in the widest, by over 2 eV, so levels may lie further from one edge or both than is given, and one just inside the true gap may be missed. The edges' error also passes into the formation energies of charged states, and of those with a shallow or localised carrier.", "The remaining notes are on the crystal's structure and ground state.", "The gap in r²SCAN is typically 20 to 30% too narrow, by our tests."], "structure": {"cell": {"a": 4.795}, "sites": [["Ca", "4a", 0, 0, 0], ["O", "4b", 0.5, 0.5, 0.5]], "relaxed_in": "r²SCAN", "starting_structure": "a measured one from the Crystallography Open Database"}, "values": {"host_band_gap_eV": 5.31, "stable_charges": [1, 0], "further_charges_may_be_stable": true, "transition_levels": [{"charges": "+1/0", "above_valence_band_eV": 5.27, "below_conduction_band_eV": 0.04, "kind": "shallow donor"}], "formation_energy_with_fermi_level_at_valence_band_top_eV": {"+1": -4.43, "0": 0.85}, "formation_energy_with_fermi_level_in_mid_gap_eV": -1.77, "growth_for_these_energies": {"favours_the_defect": "most", "chemical_potentials_from_elements_at_0_K_eV": {"Y": -0.02, "Ca": 0.0}, "in_equilibrium_with": ["elemental Ca", "solid Y₂O₃ from the Materials Project"]}}, "ground_state": {"method": "r²SCAN", "program": "our DFT code", "energy_above_hull_meV_per_atom": 0, "magnetic_order": "none"}, "notes_on_the_results": {"notes": ["Aligned by the mean electrostatic potential, HSE06's valence-band top lies 0.72 eV below r²SCAN's, and its conduction-band bottom 0.40 eV above r²SCAN's, whose gap is 4.19 eV with the supercell's settings. Unless it is said below, a deep level stays put while those edges move, so its depth changes by that edge's shift.", "The level (+1/0) is shallow: no deeper state of its electron was found by a search that began in PBEsol, and a hydrogen-like model with a calculated band mass of 0.56 free-electron masses binds it by roughly 0.039 eV.", "At a charge of +1, it has 6 O at 2.31 Å, where Ca had 6 O at 2.40 Å.", "O₂ is taken as no richer than at 1000 K and 1 bar, and all else is at 0 K. With the Fermi level less than 4.43 eV above the valence-band top its energy is below zero, so it would form until it had pushed the Fermi level back."]}, "run_times": {"this_property": ["Our DFT code, r²SCAN single point (2 atoms, 7×7×7 k-mesh): 4 s on 4 vCPUs (Intel Xeon).", "Our DFT code, HSE06 single point (2 atoms, 6×6×6 k-mesh): 2 s on 16 vCPUs (Intel Xeon).", "Our DFT code, r²SCAN single point with band energies (2 atoms, 9×9×9 k-mesh, bands at 4 k-points): 4 s on 4 vCPUs (Intel Xeon).", "Our DFT code, r²SCAN DFPT Γ-point phonons, permittivity and Born charges with their ground state (2 atoms, 7×7×7 k-mesh, 7×7×7 k-mesh for the density and further k-points of its own for the field's response): 7 s on 4 vCPUs (Intel Xeon).", "pydefect, finite-size charge corrections, 6 runs: 2 to 3 s each on 4 vCPUs, summing to 13 s.", "Its runs, timed or not, include those on the perfect crystal, and any on an element, but not those behind its hull of competing phases."]}}